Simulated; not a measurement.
{"formula": "CaZn2BiSb", "space_group": "P3m1", "property": "Mössbauer parameters", "of": {"nucleus": "121Sb"}, "method": {"name": "r²SCAN+rVV10", "program": "dft", "known_error": "In our tests its isomer shifts missed 16 measured ones by 0.5 mm/s on average, and its quadrupole couplings missed 83 measured ones of various elements, three of them Sb's, by 10% in the median."}, "notes": ["The parameters are for atoms at rest. Velocities are for the γ ray of 37.13 keV. The coupling is eQVzz, for the ground level's tabulated quadrupole moment Q of −543 mb (Stone, IAEA, INDC(NDS)-0833, 2021).", "The isomer shift is against InSb, from the density at the nucleus by a straight line that is fitted to the measured shifts of 16 sites. In our tests that line put InSb itself at +0.47 mm/s, and not at zero. How well it ranks similar crystals hasn't been tested.", "Spin–orbit coupling is left out, which can move the gradients at and beside Bi and Sb. In our tests it moved some heavy elements' by next to nothing, and Bi's in Bi₂Se₃ by over half."], "values": {"sites": {"Sb": {"isomer_shift_mm_per_s": 1.31, "quadrupole_coupling_mm_per_s": 2.1, "Vzz_1e21_V_per_m2": -4.8, "asymmetry": 0, "Vzz_axis": "along c (towards a neighbouring Zn)"}}}, "structure": {"cell": {"a": 4.481, "c": 7.468}, "sites": [["Ca", "1a", 0, 0, 0], ["Zn", "1b", "1/3", "2/3", 0.3602], ["Zn", "1c", "2/3", "1/3", 0.62], ["Bi", "1b", "1/3", "2/3", 0.7413], ["Sb", "1c", "2/3", "1/3", 0.2523]], "relaxed_in": "r²SCAN+rVV10", "starting_structure": "a calculated one from the Open Quantum Materials Database"}, "ground_state": {"method": "r²SCAN+rVV10", "program": "dft", "energy_above_hull_meV_per_atom": 42, "magnetic_order": "none"}, "notes_on_the_results": {"notes": ["By Löwdin's projections, Sb's valence shell holds 1.71 s and 4.49 p electrons, of which the p orbital along the axis of Vzz holds 1.53 electrons, and the two across it 1.48 each on average. These counts move charge from anions to cations, so they compare only between sites with like neighbours, and to about 0.03 electron. In our tests an imbalance of under 0.2 electron followed the gradient poorly. In a few test crystals an s electron was worth about −19 mm/s of shift, and a p electron +1."]}, "run_times": {"this_property": ["r²SCAN+rVV10 single point with electric field gradients, 2 runs (5 atoms): 13 s (1,728 k-points) and 20 s (3,564 k-points) on 16 vCPUs (AMD EPYC).", "r²SCAN+rVV10 single point (5 atoms, 847 k-points): 29 s on 4 vCPUs (AMD EPYC).", "Together these used 11 vCPU-minutes."]}}